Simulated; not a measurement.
{"formula": "Ni2MnBr6", "space_group": "C2/m", "property": "one free layer's structure and bands, and the energy to peel it off the crystal", "method": {"name": "r²SCAN+U+rVV10 (U = 2.4 eV on Ni and 1.7 eV on Mn), with HSE06 for the gap that is marked so", "program": "dft", "known_error": "Layers with moments or a Hubbard U are all but untested against measurement, and in our tests of r²SCAN+rVV10 on others its exfoliation energies lay within the wide scatter of measurements for three crystals and 35% under the one measurement for a fourth, the gaps of 11 monolayers were on average a fifth narrower than tunnelling spectra give on a substrate (which itself narrows them), and the ionisation energies of three dichalcogenides were within 0.15 eV of the usual values on a substrate, so that with the narrow gaps their affinities came out 0.4 to 0.6 eV too large, while wide-gap BN's ionisation energy was 1.5 eV too small. Those tests were all without HSE06."}, "notes": ["Here k is in the reciprocal vectors of the layer's cell.", "The layer's gap and levels depend on the Hubbard U, and on the program: in our tests on three such layers, two programs' gaps differed by 0.03 to 0.5 eV.", "The layer's values leave out spin–orbit coupling.", "The free layer keeps the order of spins that it has within the crystal, though the crystal as a whole is antiferromagnetic, and no other was tried.", "The shortest contact between the crystal's layers is Br–Br.", "The layer was relaxed with about 14 Å of vacuum between its images, keeping its symmetry, and wasn't tested for distortions or unstable vibrations. Its cell is converged to about 0.3% by its stress, with any steps made between relaxations in fixed cells.", "The space group and the ground state are the bulk crystal's, as are the sizes of the errors in the later notes, though their warnings about the method hold for the layer too.", "The remaining notes are on the crystal's structure and ground state.", "In our tests on five chlorides and bromides, the gap in r²SCAN with a U was up to 1.5 eV too narrow.", "r²SCAN+U+rVV10 can choose the wrong magnetic order, or give one to a crystal that really has none."], "caution": "Some of these results are doubtful; see the notes after them.", "values": {"exfoliation_energy_meV_per_Å2": 13.5, "exfoliation_energy_meV_per_atom": 54, "exfoliation_energy_from_a_better_stacking_meV_per_Å2": 13.7, "layer_band_gap_eV": 2.18, "layer_gap_is_direct": null, "layer_least_direct_gap_within_one_spin_eV": 2.19, "layer_least_direct_gap_at": "k = (0, 0.5)", "layer_band_gap_hse06_eV": 3.07, "layer_ionisation_energy_eV": 6.69, "layer_electron_affinity_eV": 4.51, "layer_magnetic_order": "ferrimagnetic", "layer_net_moment_μB_per_formula_unit": 1.0, "layer_thickness_between_outermost_nuclei_Å": 3.02, "layer_strain_when_freed_percent": 0.0, "layer_spacing_in_the_crystal_Å": 6.19, "shortest_contact_between_layers_Å": 3.8}, "structure": {"free_layer": {"layer_group_in_its_standard_setting": "c2/m11", "cell": {"a": 3.718, "b": 9.875, "gamma": 100.85}, "columns": ["element", "x", "y", "height_Å", "moment_within_its_sphere_μB"], "atoms": [["Ni", 0.6683, 0.3367, -0.001, 1.63], ["Ni", 0.3317, 0.6633, 0.001, 1.63], ["Mn", 0.0, 0.0, 0.0, -4.54], ["Br", 0.4393, 0.8785, -1.509, 0.0], ["Br", 0.1159, 0.2318, -1.463, 0.07], ["Br", 0.7776, 0.5551, -1.416, 0.14], ["Br", 0.2224, 0.4449, 1.416, 0.14], ["Br", 0.8841, 0.7682, 1.463, 0.07], ["Br", 0.5607, 0.1215, 1.509, 0.0]], "relaxed_in": "r²SCAN+U+rVV10 (U = 2.4 eV on Ni and 1.7 eV on Mn)"}, "bulk_crystal": {"cell": {"a": 13.976, "b": 3.718, "c": 8.954, "beta": 106.21}, "sites": [["Ni", "4i", 0.3319, 0, 0.6634], ["Mn", "2a", 0, 0, 0], ["Br", "4i", 0.0372, 0, 0.3102], ["Br", "4i", 0.2987, 0, 0.3684], ["Br", "4i", 0.3587, 0, 0.9596]], "relaxed_in": "r²SCAN+U+rVV10 (U = 2.4 eV on Ni and 1.7 eV on Mn)", "starting_structure": "a calculated one from the Alexandria database"}}, "ground_state": {"method": "r²SCAN+U+rVV10", "program": "dft", "energy_above_hull_meV_per_atom": 8, "magnetic_order": "antiferromagnetic"}, "notes_on_the_results": {"notes": ["By an estimate from runs of rigid layers, the crystal would gain 0.2 meV/Å² by sliding its layers to another stacking.", "The layer's gap comes out indirect, with its valence top at Γ and its conduction bottom at k = (0, 0.5), but by under 0.1 eV, too little for the method to settle.", "In HSE06, by the DFT code, at the same positions and without spin–orbit coupling, the layer's gap is 3.07 eV. The crystal's gap in HSE06 is 3.06 eV."]}, "run_times": {"this_property": ["r²SCAN+U+rVV10 single point, 7 runs (18 atoms, 54 k-points, spin-polarised): 16 to 59 s each on 16 vCPUs, summing to 4.6 min.", "r²SCAN+U+rVV10 single point, 2 runs (9 atoms, 18 k-points, spin-polarised, cell with vacuum): 28 to 35 s each on 4 vCPUs (Intel Xeon).", "r²SCAN+U+rVV10 relaxation in a fixed cell, 3 runs (9 atoms, 18 k-points, spin-polarised, cell with vacuum, 4 steps): 15 to 18 s each on 16 vCPUs (Intel Xeon), summing to 50 s.", "r²SCAN+U+rVV10 single point with band energies, 2 runs (9 atoms, 18 k-points, spin-polarised, cell with vacuum): 24 s (bands at 12 k-points) and 25 s (bands at 36 k-points) on 16 vCPUs.", "HSE06 single point with band energies, 2 runs (spin-polarised): 26 s (9 atoms, 12 k-points, bands at 2 k-points) and 2.0 min (18 atoms, 24 k-points, bands at 5 k-points) on 16 vCPUs.", "Together these used 2.4 vCPU-hours."]}}